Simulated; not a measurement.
{"formula": "Zr12Co6Bi", "space_group": "Im-3", "property": "magnetic ground state among collinear orders", "method": {"name": "r²SCAN", "program": "dft", "known_error": "On metals of V to Ni other than oxides and halides in our tests, it told rightly whether a magnet has a net moment or is an antiferromagnet in 82 of 96, made strong magnets' net moments 14% too large on average, and gave moments to 13 of 22 that have no magnetic order. Its competing phases and elements may have used any of our builds. Put on one zero, their energies agreed within 0.13 meV per atom in nine of ten, but about one magnetic run in fifty ended in another state."}, "notes": ["The values leave out spin–orbit coupling.", "r²SCAN puts the magnetic metals Cr, Fe and Co too low in energy beside many of their compounds, so one that has been made can seem unstable, most of all where that element is among its competing phases."], "values": {"magnetic_order": "none", "kind_of_order_is_decided_in_this_method": true, "net_moment_μB_per_formula_unit": 0.0}, "structure": {"cell": {"a": 9.053}, "sites": [["Zr", "24g", 0, 0.1866, 0.3067], ["Co", "12e", 0.1377, 0, 0.5], ["Bi", "2a", 0, 0, 0]], "relaxed_in": "r²SCAN", "starting_structure": "a calculated one from the Alexandria database"}, "ground_state": {"method": "r²SCAN", "program": "dft", "energy_above_hull_meV_per_atom": 122}, "notes_on_the_results": {"notes": ["No lower state came from starting with parallel or opposed spins. The relaxation ended with a net 0.46 μB in its cell of 19 atoms, which counts as only a trace, so the final run had no spin."]}}